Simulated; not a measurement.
{"title": "A matched pair for the selective deposition of Ru: Ru(EtCp)₂, with SiMe₂(NMe₂)₂ as the inhibitor, on Ru(0001) and on AlN", "precursor": "Ru(EtCp)₂ [bis(ethylcyclopentadienyl)ruthenium]", "inhibitor": "SiMe₂(NMe₂)₂ [bis(dimethylamino)dimethylsilane]", "co-reactant": "H₂ [hydrogen]", "series": ["Selective deposition: Ru(EtCp)₂ [bis(ethylcyclopentadienyl)ruthenium], after each inhibitor, on two surfaces. The first is bare Ru(0001), and the second is AlN(0001), with NH₂ on three in four of the top Al atoms and NH₃ on the rest", "Selective deposition: Ru(EtCp)₂ [bis(ethylcyclopentadienyl)ruthenium], after SiMe₂(NMe₂)₂ [bis(dimethylamino)dimethylsilane], on two surfaces. The first is bare Ru(0001), and the second is each member in turn"], "method": "Plane-wave PAW DFT, on periodic slabs. Learned potentials quenched any glass and proposed the poses and paths, and r²SCAN+rVV10 refined the lowest, so it gives the structures, bond lengths and charges. The other functionals' energies are single points on those structures, with hybrids only where the slab has a gap. A lower pose or path may exist, and only a few sorts of first reaction were searched. On a layer those were up to three sorts at what is left of the surface, and one attack on the inhibitor.", "known_errors": "Such calculations failed our test of whether they predict a measured selectivity. A kinetic rule, which we fixed beforehand, turned their energies into a call of growth on one surface, on the other, or with no selectivity. It was right for 22 of 50 published cases (44%), where always saying “no selectivity” is right for 25. Of the 25 selective cases it got 6 and had 3 backwards, and it called 9 of the other 25 selective. Where all the functionals agreed it was right for 19 of 38. On 24 further cases it got 11, as does that same guess. This tests the slabs, the energies and that rule together, and says nothing of any one energy's accuracy. The simpler comparisons of rates that are given here weren't tested themselves, and neither they nor the methods' agreement should be read as a forecast of whether or where a film grows. Each surface is one small, ideal patch, which is taken to stay as it is. A rate is that of the most reactive site that was found, however scarce, so a face with few such sites can seem as reactive as one with many. Steps, grain boundaries, dirt, later reactions, the precursor's decomposition in the gas and the growth of nuclei are left out, so a ratio of first steps' rates isn't a film's selectivity. This method's transition states missed our check against measurements: r²SCAN+rVV10 put 18 of 19, mostly of small molecules on silicon and metals, lower against the gas than experiments do, and was off by 0.38 eV on average (76% of their mean size, or 3.7 decades in a rate at 250 °C), and rev-vdW-DF2 by 0.30 eV (59%). A second check judged r²SCAN+rVV10's mean errors by pass marks that we fixed beforehand. Its measurements are mostly of small molecules, and its desorptions mostly of weakly bound ones, near 200 K. The 55 free-energy barriers to desorption from metals were 22% off, mostly too high, which passes, but is no better than guessing one value for all (rev-vdW-DF2 was 30% off, mostly too low, and misses). Without Au and Ag r²SCAN+rVV10's error is 32%, which would miss. The 31 on bare oxides and graphite were 18% off, which passes (rev-vdW-DF2 was 29% off, and misses). The 20 prefactors of desorption were 1.5 decades off, mostly too high, which only just passes, but is no better than guessing one value for all. The 16 free-energy barriers to a first reaction on metals were 26% off, mostly too low, which misses (rev-vdW-DF2 was 26% off, mostly too low, and misses). The 14 free-energy barriers to a layer's decomposition on metals were 51% off, mostly too high, which misses, and is no better than guessing one value for all (rev-vdW-DF2 was 50% off, and misses). The worst was four times too high, in a perfect layer that left its fragments no free site, and 3 more layers gave no value. The 10 chances that a precursor reacts at a collision were 4.2 decades off, too high in 8, which misses, and is no better than guessing one value for all (rev-vdW-DF2 was 4.0 decades off, too high in 8, and misses). About half of those references are our estimates from the dose that saturates a face, whereas the calculation is for its best site. The 12 chances that H₂ or CH₄ reacts at a collision with a metal were 1.6 decades off, too high in 12, which passes (rev-vdW-DF2 was 1.0 decades off, too high in 10, and passes). The 43 full layers' densities were 27% off, which misses. On metals the outcome was right for 42 of 43 molecules that react on heating, and 18 of 27 that leave whole, which misses. Another 5 of its slowest cases hadn't ended. No rate was checked for a precursor of Mo, Ru or Hf, on a native oxide, or for any precursor on a layer.", "definitions": "Energies are electronic ones, in eV, with no zero-point term. A binding energy, a top and a reaction energy count from the surface and the molecule apart, and are negative where they lie lower. A reaction's top is its highest saddle, or what stands in for one, and its products may lie higher still. Its barrier is that top above the whole molecule's bound state, as it's given. No barrier was searched between that state and the gas or a path's start, so the desorption barrier is taken as the binding's size. A reaction's values are those of the site where its path was followed, and its product may lie lower at another. A table of the fastest reaction's rates takes each method's own fastest at each temperature. But on a layer each reaction's way in from the gas was followed too, and gives the top where it's the harder step. A layer's loss counts from the intact layer, with any co-reactant apart. It's that of one of the better-held molecules, so a weaker one may go sooner, and the last ones later. A method that has no value for it is given r²SCAN+rVV10's in the fates. Those and the uptakes are a freshly dosed layer's, before any co-reactant. A star marks what is bound to the surface, and ·H a molecule or ligand that has taken up a hydrogen.", "rates": {"about": "Rates are by transition-state theory, from each named method's energies on r²SCAN+rVV10's structures, with a value for each temperature. The spread is the range of the methods' logarithms. rev-vdW-DF2 and optB88-vdW are close kin, so their agreement shows little. Gases are ideal, with their translation, rigid rotation, symmetry number and spin. Calculated vibrations are r²SCAN+rVV10's harmonic ones, of the whole molecule and of the surface's light atoms that it engages. A small imaginary one counts as real, and any under 50 cm⁻¹ is raised to that. Estimated vibrations come from a rule of ours, which turns a gas's rigid motions into soft vibrations and is fitted to calculated ones, so their prefactors are only typical ones. On 919 calculated states, most of them outside that fit, it misses the free energy's thermal part by 12% on average (about 13-fold in a rate at 280 °C), and by far more with bulky ligands, so it's shifted to match a like calculated state where there is one. For a bulky precursor that is bonded or reacting on an insulator's layer, that shift instead comes from fits of ours to how tightly its structure is held, made on about 4,000 calculated states. With each face left out in turn, they miss those states' thermal part by 5% on average (about threefold in a rate at 250 °C). They're less sure in the most crowded states, and at a top that is no saddle. On a conductor's layer the same fits are used, and are less sure, since they were made on insulators. They're corrected there by half of their mean miss on the clean face, for that precursor or else for others. Every site is taken to cover 0.2 nm², to match the calculated one, to ignore its neighbours and to trap each molecule that strikes it while it's empty. Desorption follows from that by detailed balance. “At once” marks a constant over kT/h, about 10¹³ s⁻¹, where this theory fails and no spread is given. A reaction's rate is how fast an unreacted site is converted for good, if that were its only reaction. A product can fall back until its by-product leaves, or until a further step uses it up, which is assumed to take a second. Only the time that a site spends unreacted is counted, so a rate can exceed that step's. A layer's group that leaves as a molecule counts as lost only once it's in the gas. An H atom that splits off an arriving molecule on a metal is assumed not to return. The rate includes the wait for a molecule, so it can't exceed the collisions, and methods that all reach that limit may still differ on the barrier. Tunnelling, other conformers and a weakly bound molecule's free gliding are left out, so the spread isn't the whole error. These are single steps on an ideal face, and not rates of growth.", "celsius": [150, 250, 350], "pressures_Pa": {"precursor": 10, "inhibitor": 100, "co-reactant": 100}}, "surfaces": {"Ru(0001)": {"is": "bare Ru(0001)", "work_function_eV": {"r²SCAN+rVV10": 5.15}}, "AlN": {"is": "AlN(0001), with NH₂ on three in four of the top Al atoms and NH₃ on the rest", "note": "The slab is undoped, so the field of the crystal's spontaneous polarisation isn't screened by carriers. Its lowest empty level lies at its back, which narrows its gap and can take an adsorbate's electron.", "slab's_band_edges_from_the_vacuum_eV": {"r²SCAN+rVV10": {"highest_filled": -5.23, "lowest_empty": -2.35}, "HSE06-D3(BJ)": {"highest_filled": -5.87, "lowest_empty": -2.41}}}}, "precursor_on_the_clean_surfaces": {"Ru(0001)": {"cell": "1.01 nm², 64 atoms before the gas, 3×3 k-points and 510 eV", "doubts": ["Some of these results are doubtful; see the notes after them."], "whole_molecule": {"held_by": "3 bonds between its Ru and the face's Ru and 5 bonds between its C and the face's Ru", "shortest_distances_Å": {"its Ru to the face's Ru": 2.56, "its C to the face's Ru": 2.14}, "its_most_stretched_bond": "Ru–C, by 114%", "bader_charge_of_the_bound_molecule_e": -0.38, "binding_energy_eV": {"r²SCAN+rVV10": -3.15, "rev-vdW-DF2": -2.7, "optB88-vdW": -2.62, "spread": "0.53 eV (17%)"}, "vibrations": "calculated", "desorption": {"log10_prefactor_per_second_at_250_C": 18.1, "log10_rate_constant_per_second": {"r²SCAN+rVV10": [-20.3, -13.0, -8.0], "rev-vdW-DF2": [-15.0, -8.6, -4.3], "optB88-vdW": [-14.0, -7.9, -3.7], "spread": [6.3, 5.1, 4.3]}}}, "fastest_reaction_by_r²SCAN+rVV10_at_250_C": {"equation": "Ru(EtCp)₂ → C₁₄H₁₇Ru* + H*, by C–H scission", "doubts": ["Its top is the highest structure on the lowest way through all that DFT's search calculated, and may be no true saddle.", "Some of these results are doubtful; see the notes after them."], "sort": "scission of one of its C–H bonds", "lengths_at_its_top_Å": {"C–H, parting": 1.44}, "bader_charge_of_the_gas's_atoms_at_its_end_e": -0.59, "barrier_eV": {"r²SCAN+rVV10": 0.21, "rev-vdW-DF2": 0.18, "optB88-vdW": 0.22, "spread": "0.04 eV (19%)"}, "reaction_energy_eV": {"r²SCAN+rVV10": -3.94, "rev-vdW-DF2": -3.44, "optB88-vdW": -3.31, "spread": "0.63 eV (16%)"}, "vibrations": "calculated", "log10_prefactor_per_second_at_250_C": 13.0, "notes_on_the_results": {"doubts": ["An approximate top stands in for its transition state, so its rate is rough.", "On its path the molecule comes near its periodic image, so the values include that contact."]}}, "log10_rate_of_the_fastest_reaction_per_site_per_second": {"r²SCAN+rVV10": [4.2, 4.1, 4.1], "rev-vdW-DF2": [4.2, 4.1, 4.1], "optB88-vdW": [4.2, 4.1, 4.1], "spread": [0.0, 0.0, 0.0]}, "other_reactions": [{"equation": "Ru(EtCp)₂ → Ru(EtCp)* + EtCp*", "no_result": "DFT followed it, but its top, its product or its rate was unsound, so its values are left out. As calculated it wasn't clearly faster than those that are given, though it might be."}], "notes_on_the_results": {"doubts": ["The bound molecule comes within 2.3 Å of its periodic image, so its energy includes that contact.", "The bound molecule has a bond far longer than in the gas (Ru–C, by 114%), so it's only loosely called whole. Its binding, and the barriers that count from it, are those of a molecule that has already opened or partly come apart."]}}, "AlN": {"cell": "1.00 nm², 144 atoms before the gas, 1×1 k-points and 510 eV", "doubts": ["Some of these results are doubtful; see the notes after them."], "whole_molecule": {"held_by": "no bond or hydrogen bond, going by distances", "shortest_distances_Å": {"its H to the face's N": 2.46}, "bader_charge_of_the_bound_molecule_e": -0.03, "binding_energy_eV": {"r²SCAN+rVV10": -0.82, "rev-vdW-DF2": -0.71, "optB88-vdW": -1.01, "HSE06-D3(BJ)": -0.85, "ωB97M-V": -0.94, "spread": "0.30 eV (37%)"}, "vibrations": "calculated", "desorption": {"log10_prefactor_per_second_at_250_C": 17.3, "log10_rate_constant_per_second": {"r²SCAN+rVV10": [8.9, 10.5, 11.6], "rev-vdW-DF2": [10.1, 11.5, 12.5], "optB88-vdW": [6.6, 8.7, 10.0], "HSE06-D3(BJ)": [8.4, 10.1, 11.3], "ωB97M-V": [7.4, 9.3, 10.6], "spread": [3.5, 2.8, 2.5]}}}, "fastest_reaction_by_r²SCAN+rVV10_at_250_C": {"equation": "N–H* + Ru(EtCp)₂ → N–Ru(EtCp)* + EtCpH", "doubts": ["Some of these results are doubtful; see the notes after them."], "sort": "exchange of its EtCp with the face's N–H", "lengths_at_its_top_Å": {"N–H, parting": 1.48, "H–C, forming": 1.27, "Ru–N, forming": 2.37}, "barrier_eV": {"r²SCAN+rVV10": 3.57, "rev-vdW-DF2": 3.5, "optB88-vdW": 3.41, "HSE06-D3(BJ)": 3.73, "spread": "0.32 eV (9%)"}, "reaction_energy_with_the_by_product_in_the_gas_eV": {"r²SCAN+rVV10": 1.0, "rev-vdW-DF2": 1.05, "optB88-vdW": 0.81, "HSE06-D3(BJ)": 0.92, "spread": "0.24 eV (24%)"}, "desorption_barrier_of_the_by_product_eV": "The products lie under 0.1 eV higher apart than where the path ended, which may be a strained state.", "vibrations": "calculated", "log10_prefactor_per_second_at_250_C": 12.9, "notes_on_the_results": {"doubts": ["Another proposed path, which might be lower, came to nothing in DFT."]}}, "log10_rate_of_the_fastest_reaction_per_site_per_second": {"r²SCAN+rVV10": [-32.4, -26.3, -22.2], "rev-vdW-DF2": [-32.8, -26.7, -22.4], "optB88-vdW": [-28.2, -23.0, -19.3], "HSE06-D3(BJ)": [-33.9, -27.6, -23.2], "spread": [5.7, 4.6, 3.9]}, "notes_on_the_results": {"doubts": ["The bound molecule comes within 2.6 Å of its periodic image, so its energy includes that contact."]}}}, "inhibitor_on_the_clean_surfaces": {"Ru(0001)": {"cell": "1.01 nm², 64 atoms before the gas, 3×3 k-points and 510 eV", "whole_molecule": {"held_by": "2 bonds between its N and the face's Ru", "shortest_distances_Å": {"its N to the face's Ru": 2.3}, "its_most_stretched_bond": "Si–N, by 4%", "bader_charge_of_the_bound_molecule_e": 0.05, "binding_energy_eV": {"r²SCAN+rVV10": -2.08, "rev-vdW-DF2": -1.63, "optB88-vdW": -1.66, "spread": "0.45 eV (22%)"}, "vibrations": "calculated", "desorption": {"log10_prefactor_per_second_at_250_C": 20.5, "log10_rate_constant_per_second": {"r²SCAN+rVV10": [-3.6, 1.0, 4.1], "rev-vdW-DF2": [1.7, 5.3, 7.8], "optB88-vdW": [1.4, 5.0, 7.5], "spread": [5.3, 4.3, 3.7]}}}, "fastest_reaction_by_r²SCAN+rVV10_at_250_C": {"equation": "SiMe₂(NMe₂)₂ → C₆H₁₇N₂Si* + H*, by C–H scission", "doubts": ["Some of these results are doubtful; see the notes after them."], "sort": "scission of one of its C–H bonds", "lengths_at_its_top_Å": {"C–H, parting": 1.42}, "bader_charge_of_the_gas's_atoms_at_its_end_e": -0.55, "barrier_eV": {"r²SCAN+rVV10": 0.23, "rev-vdW-DF2": 0.26, "optB88-vdW": 0.39, "spread": "0.16 eV (70%)"}, "top_eV": {"r²SCAN+rVV10": -1.84, "rev-vdW-DF2": -1.37, "optB88-vdW": -1.27, "spread": "0.57 eV (31%)"}, "reaction_energy_eV": {"r²SCAN+rVV10": -2.75, "rev-vdW-DF2": -2.23, "optB88-vdW": -2.15, "spread": "0.60 eV (22%)"}, "vibrations": "calculated", "log10_prefactor_per_second_at_250_C": 12.3, "notes_on_the_results": {"doubts": ["Its reaction energy is that of a lower form of the product, to which no way was calculated."]}}, "log10_rate_of_the_fastest_reaction_per_site_per_second": {"r²SCAN+rVV10": [5.3, 5.3, 5.2], "rev-vdW-DF2": [5.3, 5.3, 5.2], "optB88-vdW": [5.3, 5.3, 5.2], "spread": [0.0, 0.0, 0.0]}, "other_reactions": [{"equation": "SiMe₂(NMe₂)₂ → SiMe₂(NMe₂)* + NMe₂*", "r²SCAN+rVV10": {"reaction_energy_eV": -2.41}, "notes_on_the_results": {"doubts": ["At 250 °C its product mostly falls back."]}}]}, "AlN": {"cell": "1.00 nm², 144 atoms before the gas, 1×1 k-points and 510 eV", "whole_molecule": {"held_by": "no bond or hydrogen bond, going by distances", "shortest_distances_Å": {"its H to the face's H": 2.11}, "bader_charge_of_the_bound_molecule_e": 0.0, "binding_energy_eV": {"r²SCAN+rVV10": -0.61, "rev-vdW-DF2": -0.52, "optB88-vdW": -0.76, "HSE06-D3(BJ)": -0.6, "ωB97M-V": -0.68, "spread": "0.24 eV (39%)"}, "vibrations": "calculated", "desorption": {"log10_prefactor_per_second_at_250_C": 17.7, "log10_rate_constant_per_second": {"r²SCAN+rVV10": [11.7, 12.9, "at once"], "rev-vdW-DF2": [12.8, "at once", "at once"], "optB88-vdW": [9.9, 11.4, 12.4], "HSE06-D3(BJ)": [11.8, 13.0, "at once"], "ωB97M-V": [10.9, 12.2, 13.1], "spread": [2.9, null, null]}}}, "fastest_reaction_by_r²SCAN+rVV10_at_250_C": {"equation": "N–H* + SiMe₂(NMe₂)₂ → N–SiMe₂(NMe₂)* + HNMe₂", "sort": "exchange of its NMe₂ with the face's N–H", "lengths_at_its_top_Å": {"N–H, parting": 1.69, "H–N, forming": 1.07, "Si–N, forming": 2.26}, "barrier_eV": {"r²SCAN+rVV10": 2.49, "rev-vdW-DF2": 2.46, "optB88-vdW": 2.49, "HSE06-D3(BJ)": 2.58, "ωB97M-V": 2.54, "spread": "0.12 eV (5%)"}, "top_eV": {"r²SCAN+rVV10": 1.88, "rev-vdW-DF2": 1.95, "optB88-vdW": 1.73, "HSE06-D3(BJ)": 1.98, "ωB97M-V": 1.86, "spread": "0.25 eV (13%)"}, "reaction_energy_with_the_by_product_in_the_gas_eV": {"r²SCAN+rVV10": 0.1, "rev-vdW-DF2": 0.2, "optB88-vdW": 0.06, "HSE06-D3(BJ)": 0.03, "ωB97M-V": 0.02, "spread": "0.18 eV (180%)"}, "desorption_barrier_of_the_by_product_eV": {"r²SCAN+rVV10": 0.4, "rev-vdW-DF2": 0.35, "optB88-vdW": 0.5, "HSE06-D3(BJ)": 0.37, "ωB97M-V": 0.42, "spread": "0.15 eV (38%)"}, "vibrations": "calculated", "log10_prefactor_per_second_at_250_C": 8.9}, "log10_rate_of_the_fastest_reaction_per_site_per_second": {"r²SCAN+rVV10": [-27.5, -23.0, -19.9], "rev-vdW-DF2": [-28.3, -23.6, -20.4], "optB88-vdW": [-25.7, -21.5, -18.7], "HSE06-D3(BJ)": [-28.7, -24.0, -20.7], "ωB97M-V": [-27.2, -22.7, -19.7], "spread": [3.0, 2.5, 2.0]}}}, "inhibitor_layers": {"Ru(0001)": {"form": "a layer of SiC₆H₁₇N₂ from SiMe₂(NMe₂)₂, held by C–Ru and N–Ru bonds (SiMe₂(NMe₂)₂ → SiC₆H₁₇N₂* + ½ H₂)", "molecules_in_the_cell": 3, "molecules_per_nm2": 1.9, "height_Å": 5.5, "bonds_to_the_face": {"C–Ru": {"for_each_molecule": 1.7, "mean_Å": 2.22}, "N–Ru": {"for_each_molecule": 1.3, "mean_Å": 2.29}}, "share_of_the_face_hidden_from_above": 0.93, "widest_opening_from_above_Å": 1.3, "widest_opening_with_one_missing_Å": 5.4, "energy_of_adding_the_first_eV": {"r²SCAN+rVV10": -2.2, "rev-vdW-DF2": -1.79, "optB88-vdW": -1.77, "spread": "0.43 eV (20%)"}, "loss_by_heat": {"equation": "C₆H₁₇N₂Si* → CH₂* + C₅H₁₅N₂Si*", "doubts": ["Only the scission of one of each molecule's Si–C bonds was searched. Its other bonds may part far sooner.", "Some of these results are doubtful; see the notes after them."], "top_eV": {"r²SCAN+rVV10": 0.22, "rev-vdW-DF2": 0.22, "optB88-vdW": 0.38, "spread": "0.16 eV (73%)"}, "reaction_energy_eV": {"r²SCAN+rVV10": -0.59, "rev-vdW-DF2": -0.53, "optB88-vdW": -0.32, "spread": "0.27 eV (46%)"}, "vibrations": "calculated and estimated", "log10_rate_of_crossing_its_top_per_molecule_per_second": {"r²SCAN+rVV10": [10.8, 11.1, 11.4], "rev-vdW-DF2": [10.8, 11.2, 11.4], "optB88-vdW": [8.9, 9.6, 10.1], "spread": [1.9, 1.6, 1.3]}, "notes_on_the_results": {"doubts": ["By r²SCAN+rVV10 at 250 °C its product mostly falls back, so its rate of crossing is an upper limit on its decomposing by this path.", "In C₆H₁₇N₂Si* → CH₂* + C₅H₁₅N₂Si* nothing was followed to the gas. Its products were reached by no joined path, and may still lie far above their lowest places. So the molecule may decompose nearly as fast as it crosses that top.", "Its reaction energy is that of a lower form of the product, to which no way was calculated."]}}, "loss_by_H₂": {"equation": "C₆H₁₇N₂Si* + H₂ → SiMe₂(NMe₂)₂ + H*", "doubts": ["Some of these results are doubtful; see the notes after them."], "top_eV": {"r²SCAN+rVV10": 0.23, "rev-vdW-DF2": 0.31, "optB88-vdW": 0.35, "spread": "0.12 eV (52%)"}, "reaction_energy_with_the_by_product_in_the_gas_eV": {"r²SCAN+rVV10": 0.63, "rev-vdW-DF2": 0.38, "optB88-vdW": 0.56, "spread": "0.25 eV (40%)"}, "vibrations": "calculated", "log10_rate_per_molecule_per_second": {"r²SCAN+rVV10": [0.7, 1.6, 2.1], "rev-vdW-DF2": [0.1, 0.9, 1.4], "optB88-vdW": [-0.5, 0.5, 1.1], "spread": [1.2, 1.1, 1.0]}, "notes_on_the_results": {"doubts": ["The layer is crowded, in that its weakest molecule gains 1.4 eV less than a lone one in r²SCAN+rVV10. Any one molecule's loss can relieve that, so a fast loss may only thin the layer."]}}}, "AlN": {"no_layer": "No layer was built, since by r²SCAN+rVV10 the whole molecule leaves within a second even at 100 °C, and no reaction that was found would leave a lasting product within an hour at 1 kPa and up to 400 °C."}}, "precursor_on_a_full_layer": {"Ru(0001)": {"note": "These take the layer as given, though r²SCAN+rVV10 doesn't show it to stay at 150 or 250 or 350 °C.", "cell": "1.57 nm², with 178 atoms in the slab and its layer, 2×2 k-points and a cutoff of 510 eV", "not_searched": ["The clean face's reaction Ru(EtCp)₂ → Ru(EtCp)* + EtCp* wasn't searched here."], "whole_molecule": {"held_by": "no bond or hydrogen bond, going by distances", "shortest_distances_Å": {"its H to an inhibitor's N": 2.49}, "height_of_its_Ru_above_the_undisturbed_layer's_highest_heavy_atom_Å": 1.5, "bader_charge_of_the_bound_molecule_e": 0.01, "binding_energy_eV": {"r²SCAN+rVV10": -0.79, "rev-vdW-DF2": -0.65, "optB88-vdW": -0.9, "spread": "0.25 eV (32%)"}, "vibrations": "estimated", "desorption": {"log10_prefactor_per_second_at_250_C": 18.2, "log10_rate_constant_per_second": {"r²SCAN+rVV10": [10.2, 11.7, 12.8], "rev-vdW-DF2": [11.9, "at once", "at once"], "optB88-vdW": [8.8, 10.6, 11.8], "spread": [3.1, null, null]}}}, "fastest_reaction_by_r²SCAN+rVV10_at_250_C": {"equation": "Ru(EtCp)₂ → C₁₄H₁₇Ru* + H*, by C–H scission", "doubts": ["Some of these results are doubtful; see the notes after them."], "sort": "scission of one of its C–H bonds", "lengths_at_its_top_Å": {"C–H, parting": 1.52}, "barrier_eV": {"r²SCAN+rVV10": 1.01, "rev-vdW-DF2": 1.02, "optB88-vdW": 1.06, "spread": "0.05 eV (5%)"}, "reaction_energy_eV": {"r²SCAN+rVV10": -0.4, "rev-vdW-DF2": -0.16, "optB88-vdW": -0.4, "spread": "0.24 eV (60%)"}, "vibrations": "estimated", "log10_prefactor_per_second_at_250_C": 12.9, "notes_on_the_results": {"doubts": ["By r²SCAN+rVV10 at 250 °C its H could return within a second, so its rate holds only if that H is carried off.", "Its saddle wasn't followed down to the reactants and the products.", "The search moved inhibitors by up to 1.6 Å across the face, and the energies include that. No barrier to those moves was calculated, so the layer may block more than this shows."]}}, "log10_rate_of_the_fastest_reaction_per_site_per_second": {"r²SCAN+rVV10": [-2.8, -2.5, -2.3], "rev-vdW-DF2": [-4.7, -4.1, -3.6], "optB88-vdW": [-2.1, -2.0, -1.9], "spread": [2.6, 2.1, 1.7]}}}, "precursor_on_a_layer_with_one_molecule_missing": {"Ru(0001)": {"note": "These take the layer as given, though r²SCAN+rVV10 doesn't show it to stay at 150 or 250 or 350 °C.", "cell": "1.57 nm², with 152 atoms in the slab and its layer, 2×2 k-points and a cutoff of 510 eV", "not_searched": ["No further reaction was searched, since in the learned potential the precursor reacts freely with the face itself."], "whole_molecule": {"held_by": "no bond or hydrogen bond, going by distances", "shortest_distances_Å": {"its H to the face's Ru": 2.92}, "height_of_its_Ru_above_the_undisturbed_layer's_highest_heavy_atom_Å": 0.3, "bader_charge_of_the_bound_molecule_e": -0.09, "binding_energy_eV": {"r²SCAN+rVV10": -1.18, "rev-vdW-DF2": -1.0, "optB88-vdW": -1.32, "spread": "0.32 eV (27%)"}, "vibrations": "estimated", "desorption": {"log10_prefactor_per_second_at_250_C": 18.2, "log10_rate_constant_per_second": {"r²SCAN+rVV10": [5.5, 8.0, 9.6], "rev-vdW-DF2": [7.6, 9.7, 11.0], "optB88-vdW": [3.8, 6.6, 8.5], "spread": [3.8, 3.1, 2.5]}}}, "fastest_reaction_by_r²SCAN+rVV10_at_250_C": {"equation": "Ru(EtCp)₂ → C₁₄H₁₇Ru* + H*, by C–H scission", "doubts": ["Some of these results are doubtful; see the notes after them."], "sort": "scission of one of its C–H bonds", "lengths_at_its_top_Å": {"C–H, parting": 1.43}, "reaction_energy_eV": {"rev-vdW-DF2": -0.75, "optB88-vdW": -1.08}, "vibrations": "estimated", "log10_prefactor_per_second_at_250_C": 13.2, "notes_on_the_results": {"doubts": ["By r²SCAN+rVV10 at 250 °C its H could return within a second, so its rate holds only if that H is carried off.", "Its saddle wasn't followed down to the reactants and the products."]}}, "log10_rate_of_the_fastest_reaction_per_site_per_second": {"r²SCAN+rVV10": [4.2, 4.1, 4.0], "rev-vdW-DF2": [4.0, 3.2, 2.6], "optB88-vdW": [4.2, 4.1, 4.0], "spread": [0.2, 0.9, 1.4]}}}, "comparison": {"about": "These are calculated steps on ideal slabs, and no forecast of whether or where a film grows, even where the methods agree. A rule that we built on such steps called 22 of 50 published cases of selective deposition rightly (44%), where always saying “no selectivity” gets 25. What follows comes from the same states as the rates above. The precursor's uptake is how often an empty site gains it for at least a second. Where the bound molecule stays that long, every collision is assumed to count, less any that a calculated saddle before that state turns back. Otherwise it's the collisions times the chance of its likeliest reaction that leaves its central atom there. It has a range where a product can fall back or carry that atom off, or where the whole molecule, if it ignored its neighbours, would fill most sites but leaves within a second, as the further step that uses that state up takes a second or no time. Where r²SCAN+rVV10 has a by-product leave within that second, its calculated exit is the further step, and gives no range. By our own criterion the inhibitor stays where a lone molecule takes the layer's form within 100 s at 100 Pa, and then can't return to the gas within a second. A form that loses an H to a metal, or an acidic one to a bare metallic nitride's N or a metal's adsorbed O (whose hop to the metal is assumed), stays instead unless it's over 0.2 eV uphill in free energy, with that H adsorbed or gone as H₂ at 0.1 Pa, and always where we lack the H's energy. The layer is then taken to be complete, unless heat removes one of its molecules, or takes one over the top of a scission on a metal (other than a β hydrogen's), within a second, which may only thin it, and the precursor then has no rate. Nor has it where a form that wouldn't last crosses such a top, or loses one of two fragments other than H, sooner than it returns to the gas. Otherwise, where no form stays the surface is taken to be clean, though a few molecules may still break there, and where only another form does, whose layer wasn't calculated, the precursor has no rate. A layer is full by our own cut-off on what a further molecule gains, and a missing molecule's site is as it was before the inhibitor came. Further bonds, cross-links and reactions of a molecule's leftover ligands are left out, and only a few sorts of loss were searched. A form that has given off a by-product is assumed not to return, though on a hydroxylated oxide it might, by taking a neighbouring OH's proton.", "the_inhibitor's_fate": {"Ru(0001)": {"note": "These leave out a possible way of decomposing, which wasn't searched.", "r²SCAN+rVV10": ["thins or decomposes", "thins or decomposes", "thins or decomposes"], "rev-vdW-DF2": ["thins or decomposes", "thins or decomposes", "thins or decomposes"], "optB88-vdW": ["thins or decomposes", "thins or decomposes", "thins or decomposes"]}, "AlN": {"r²SCAN+rVV10": ["reacts too slowly to stay", "reacts too slowly to stay", "reacts too slowly to stay"], "rev-vdW-DF2": ["reacts too slowly to stay", "reacts too slowly to stay", "reacts too slowly to stay"], "optB88-vdW": ["reacts too slowly to stay", "reacts too slowly to stay", "reacts too slowly to stay"], "HSE06-D3(BJ)": ["reacts too slowly to stay", "reacts too slowly to stay", "reacts too slowly to stay"], "ωB97M-V": ["reacts too slowly to stay", "reacts too slowly to stay", "reacts too slowly to stay"]}}, "log10_of_the_precursor's_uptake_on_Ru(0001)_over_that_on_AlN": {"without the inhibitor": {"r²SCAN+rVV10": [36.6, 30.5, 26.3], "rev-vdW-DF2": [37.0, 30.8, 26.5], "optB88-vdW": [32.4, 27.1, 23.4], "spread": [4.6, 3.7, 3.1]}}, "at_250_C": {"the inhibitor": "By r²SCAN+rVV10, on Ru(0001) the inhibitor thins or decomposes, and on AlN it reacts too slowly to stay. On Ru(0001) heat breaks up a better-held molecule of the layer in very roughly 10^-11 s (C₆H₁₇N₂Si* → CH₂* + C₅H₁₅N₂Si*, -0.6 eV), though its fragments may rejoin. What that leaves can differ from the calculated gap. On Ru(0001) H₂ removes a better-held molecule of the layer in about 10^-2 s (C₆H₁₇N₂Si* + H₂ → SiMe₂(NMe₂)₂ + H*, +0.6 eV), which may only thin it, as it's crowded. What that leaves can differ from the calculated gap.", "without the inhibitor": "By r²SCAN+rVV10, on Ru(0001) the precursor binds by 3.2 eV and stays, and is assumed to be taken up at every collision, which is an upper limit, as any barrier on its way in is left out. On Ru(0001) its bound state already has a bond far longer than in the gas, and so is partly reacted. On AlN the precursor is taken up by reacting (N–H* + Ru(EtCp)₂ → N–Ru(EtCp)* + EtCpH), at under 10^-10 s⁻¹. On AlN that reaction may have an easier way than the one that is given, so the rate may be too low. Its calculated uptake is at least tenfold faster on Ru(0001) by all 3 methods."}}, "run_times": {"about": "Measured hours of all the calculations that this pair draws on, most of which other records share. A card is a GPU.", "programs": ["dft", "dft", "PET-MAD-S 1.6.0", "simple-dftd3 1.7"], "r²SCAN+rVV10": {"core_hours": 1817.46, "card_hours": 0.34}, "rev-vdW-DF2": {"core_hours": 168.44}, "optB88-vdW": {"core_hours": 179.09}, "HSE06-D3(BJ)": {"core_hours": 1.17, "card_hours": 0.07}, "ωB97M-V": {"core_hours": 3.07, "card_hours": 0.06}, "searches, and other runs": {"core_hours": 507.09, "card_hours": 0.2}}}